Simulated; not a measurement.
{"formula": "La(CO3)F", "space_group": "P-62m", "property": "dielectric response", "method": {"name": "r²SCAN perturbation theory, at 0 K", "program": "dft", "known_error": "In our tests against measurements, in r²SCAN, electronic permittivities of main-group and closed-shell compounds were typically 4% too high (65 crystals), and static ones under 20 were 4% off (85, mostly measured at room temperature)."}, "notes": ["The indices and the reflectance, at normal incidence, hold well below the gap and above the vibrations, and the polarisability is by Clausius and Mossotti's relation. A single permittivity is a mean over directions, and the single index and the reflectance follow from the mean electronic permittivity. The principal indices are listed lowest first, and the birefringence is their spread.", "Tensors have x along a and y in the plane of a and b, and a Born tensor is that of the atom at its site's listed position, with a row for each direction of the field. An element's sites are numbered in the structure's order.", "The listed frequencies are harmonic, at Γ and transverse, with each degenerate set given once. Stability away from Γ wasn't calculated.", "The static permittivity is for a cell that keeps its shape, so it leaves out any part from a piezoelectric strain.", "The remaining notes are on the crystal's structure and ground state.", "The gap in r²SCAN is typically 20 to 30% too narrow, by our tests."], "structure": {"cell": {"a": 7.255, "c": 4.922}, "sites": [["La", "3f", 0.3272, 0, 0], ["C", "3g", 0.6014, 0, 0.5], ["O", "3g", 0.423, 0, 0.5], ["O", "6i", 0.6851, 0, 0.2714], ["F", "1a", 0, 0, 0], ["F", "2c", "1/3", "2/3", 0]], "relaxed_in": "r²SCAN", "starting_structure": "a calculated one from the Materials Project"}, "values": {"static_permittivity": 13.0, "electronic_permittivity": 3.11, "ionic_permittivity": 9.85, "refractive_index": 1.76, "principal_refractive_indices": [1.72, 1.72, 1.843], "birefringence": 0.123, "reflectance_below_the_gap": 0.076, "electronic_polarisability_Å3_per_formula_unit": 7.36, "static_permittivity_tensor": [[12.6, 0, 0], [0, 12.6, 0], [0, 0, 13.6]], "electronic_permittivity_tensor": [[2.96, 0, 0], [0, 2.96, 0], [0, 0, 3.4]], "born_charges_e": [{"site": "La", "mean": 4.3, "tensor": [[4.14, 0, 0], [0, 4.45, 0], [0, 0, 4.32]]}, {"site": "C", "mean": 2.28, "tensor": [[2.85, 0, 0], [0, 0.29, 0], [0, 0, 3.7]]}, {"site": "O1", "mean": -1.61, "tensor": [[-2.13, 0, 0], [0, -0.59, 0], [0, 0, -2.11]]}, {"site": "O2", "mean": -1.75, "tensor": [[-1.51, 0, 0.69], [0, -1.17, 0], [0.78, 0, -2.56]]}, {"site": "F1", "mean": -1.59, "tensor": [[-2.03, 0, 0], [0, -2.03, 0], [0, 0, -0.71]]}, {"site": "F2", "mean": -1.42, "tensor": [[-1.73, -0.03, 0], [0.03, -1.73, 0], [0, 0, -0.81]]}], "infrared_active_frequencies_cm-1": [72, 132, 145, 162, 176, 190, 198, 259, 317, 348, 399, 664, 732, 854, 1104, 1456, 1466], "permittivity_that_each_adds": [0.76, 0.15, 5.13, 0.37, 0.86, 1.07, 0.13, 0.5, 0.1, 0.31, 0.1, 0.0, 0.02, 0.03, 0.0, 0.12, 0.2], "other_optical_frequencies_cm-1": [55, 103, 107, 136, 139, 167, 190, 220, 232, 253, 286, 677, 728, 863, 1103, 1401, 1463], "highest_polar_longitudinal_frequency_cm-1": 1596}, "ground_state": {"method": "r²SCAN", "program": "dft", "energy_above_hull_meV_per_atom": 0, "magnetic_order": "none"}, "notes_on_the_results": {"notes": ["Of the 9.85 that the ions add to the mean permittivity, 5.13 comes from the vibration at 145 cm⁻¹ (kinetic energy 56% O, 29% La and 13% C), 1.07 from that at 190 cm⁻¹ (40% F, 39% O and 15% La) and 0.86 from that at 176 cm⁻¹ (84% F and 11% La). The lowest vibration that adds 0.1 or more is at 72 cm⁻¹ (61% O and 35% F), and adds 0.76. The polar vibrations' mean frequency, weighted by what each adds and taken over inverse squares, is 143 cm⁻¹.", "The lowest optical vibration's kinetic energy is 73% La and 27% O, and the highest one's 75% C and 25% O."]}, "run_times": {"this_property": ["r²SCAN DFPT Γ-point phonons, permittivity and Born charges with their ground state (18 atoms, 80 k-points): 4.8 min on 16 vCPUs (AMD EPYC)."]}}